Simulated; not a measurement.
{"formula": "Au8Sn", "space_group": "Immm", "property": "Mössbauer parameters", "of": {"nucleus": "197Au"}, "method": {"name": "r²SCAN", "program": "dft", "known_error": "Those of linear gold(I) were 11 to 38% too small, and those of square-planar gold(III) up to 1.9 mm/s off, most of all where the measured one is near zero."}, "notes": ["Spin–orbit coupling is left out, which can move the gradients at and beside Au and Sn. In our tests it moved some heavy elements' by next to nothing, and Bi's in Bi₂Se₃ by over half."], "caution": "Some of these results are doubtful; see the notes after them.", "values": {"sites": {"Au1": {"isomer_shift_mm_per_s": null, "quadrupole_splitting_mm_per_s": 0.45, "Vzz_1e21_V_per_m2": 4.17, "asymmetry": 0.3, "Vzz_axis": "along b (along its bonds to Au and Sn)"}, "Au2": {"isomer_shift_mm_per_s": null, "quadrupole_splitting_mm_per_s": 0.5, "Vzz_1e21_V_per_m2": 4.67, "asymmetry": 0.12, "Vzz_axis": "along c (along its bonds to Au and Sn)"}, "Au3": {"isomer_shift_mm_per_s": null, "quadrupole_splitting_mm_per_s": -0.54, "Vzz_1e21_V_per_m2": -5.06, "asymmetry": 0.1, "Vzz_axis": "at 41° to its shortest bond (to Au)"}}}, "structure": {"cell": {"a": 4.193, "b": 8.789, "c": 8.847}, "sites": [["Au", "4g", 0, 0.3347, 0], ["Au", "4i", 0, 0, 0.335], ["Au", "8l", 0, 0.3318, 0.3319], ["Sn", "2a", 0, 0, 0]], "relaxed_in": "r²SCAN", "starting_structure": "a calculated one from the Alexandria database"}, "ground_state": {"method": "r²SCAN", "program": "dft", "energy_above_hull_meV_per_atom": 41, "magnetic_order": "none"}, "notes_on_the_results": {"notes": ["The parameters are for atoms at rest. Velocities are for the γ ray of 77.3 keV. The splitting has the sign of eQVzz, for the ground level's tabulated quadrupole moment Q of +547 mb (Stone, IAEA, INDC(NDS)-0833, 2021). A site's number counts its element's sites in the structure's order.", "At Au1 the isomer shift comes out as −0.83 mm/s.", "At Au1, a coarser mesh of k-points changes the quadrupole splitting by 0.03 mm/s.", "At Au2 the isomer shift comes out as −0.84 mm/s.", "At Au2, a coarser mesh of k-points changes the quadrupole splitting by 0.03 mm/s.", "At Au3 the isomer shift comes out as −0.47 mm/s.", "At Au3, a coarser mesh of k-points changes the quadrupole splitting by 0.03 mm/s.", "By Löwdin's projections in the DFT code, Au1's d orbitals hold 9.76 electrons, and dxy + dx²−y² − (dxz + dyz)/2 − dz² is +0.03, with z along the axis of Vzz; Au2's d orbitals hold 9.77 electrons, and dxy + dx²−y² − (dxz + dyz)/2 − dz² is +0.02, with z along the axis of Vzz; Au3's d orbitals hold 9.75 electrons, and dxy + dx²−y² − (dxz + dyz)/2 − dz² is −0.02, with z along the axis of Vzz. These counts move charge from anions to cations, so they compare only between sites with like neighbours, and to about 0.03 electron. A positive imbalance makes Vzz more positive, but uneven p orbitals, which aren't counted, often outweigh it.", "The isomer shift is against a source in Pt, from the density at the nucleus by a straight line that is fitted to the measured shifts of 12 sites. It misses those by nearly a fifth of their range, so the shift isn't given as a value.", "The remaining notes are on the crystal's structure and ground state.", "The crystal's structure is within 0.1 Å of space group I4/mmm."]}, "run_times": {"this_property": ["r²SCAN single point with electric field gradients (9 atoms, 2,560 k-points): 1.8 min on 16 vCPUs (Intel Xeon).", "r²SCAN single point with electric field gradients on a coarser k-mesh as a check (9 atoms, 1,215 k-points): 77 s on 4 vCPUs (Intel Xeon).", "r²SCAN single point (9 atoms, 576 k-points): 34 s on 4 vCPUs (AMD EPYC).", "Together these used 36 vCPU-minutes."]}}